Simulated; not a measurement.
{"formula": "CePdGa5", "space_group": "P4/mmm", "property": "relaxed structure and formation energy", "method": {"name": "r²SCAN", "program": "dft", "known_error": "On alloys and other crystals with few anions or none in our tests, it missed measured formation enthalpies by 0.05 eV per atom and volumes by 1.5% on average. Its competing phases and elements may have used any of our builds. Put on one zero, their energies agreed within 0.13 meV per atom in nine of ten, but about one magnetic run in fifty ended in another state."}, "notes": ["A learned potential took the relaxation's first steps, and DFT finished it. No distortion of lower symmetry was looked for, except any that an order of spins or orbitals brings, so the crystal may be unstable against one.", "The hull is built from a list of measured and predicted phases of these elements, in the same method. Most of those were relaxed by a learned potential and then loosely by DFT, which in a few left the potential's cell as it was.", "In our tests the cohesive energies of 22 transition metals missed by 0.4 eV per atom on average, and a compound carries its elements' errors in proportion.", "The states at the Fermi level are averaged over about 0.1 eV.", "A label such as Ga1 counts that element's sites, in the structure's order.", "The formation energy is relative to fcc Ce, fcc Pd (ferromagnetic in r²SCAN, unlike the real metal; the moments lower that metal by about 10 meV per Pd atom) and α-Ga.", "Our list of phases has no other structure of this formula, so none was compared.", "r²SCAN leaves the 4f electron of trivalent Ce at the Fermi level, which can make an insulator a metal. A partly filled 4f shell has several states in r²SCAN, and a calculation can end in one that is up to 0.1 eV per atom above the lowest.", "The moment on Ce is the spin alone, without the orbital moment, which opposes the spin and is usually larger."], "caution": "Some of these results are doubtful; see the notes after them.", "structure": {"cell": {"a": 4.388, "c": 6.886}, "sites": [["Ce", "1a", 0, 0, 0], ["Pd", "1b", 0, 0, 0.5], ["Ga", "1c", 0.5, 0.5, 0], ["Ga", "4i", 0, 0.5, 0.3016]], "relaxed_in": "r²SCAN", "before_relaxation": {"source": "a calculated one from the Alexandria database", "space_group": "P4/mmm", "cell": {"a": 4.412, "c": 6.933}, "sites": [["Ce", "1a", 0, 0, 0], ["Pd", "1b", 0, 0, 0.5], ["Ga", "1c", 0.5, 0.5, 0], ["Ga", "4i", 0, 0.5, 0.2991]]}}, "values": {"formation_energy_eV_per_atom": -0.548, "energy_above_hull_meV_per_atom": 55, "cohesive_energy_eV_per_atom": 3.73, "band_gap_eV": 0.0, "states_at_fermi_level_per_eV_per_atom": 0.52, "unenhanced_sommerfeld_coefficient_mJ_per_K2_per_mol_of_atoms": 1.22, "density_g_per_cm3": 7.45, "volume_Å3_per_atom": 18.94, "magnetic_order": "antiferromagnetic", "kind_of_order_is_decided_in_this_method": true, "net_moment_μB_per_formula_unit": 0.0, "dimensions_of_bonding": 3, "is_polar": false, "nearest_neighbours_Å": {"Pd–Ga": 2.58, "Ga–Ga": 2.73, "Ce–Ga": 3.02}, "neighbours": {"Ce": "12 Ga (8 at 3.02 and 4 at 3.10 Å) and 2 Pd at 3.44 Å", "Pd": "8 Ga at 2.58 Å and 2 Ce at 3.44 Å", "Ga1": "8 Ga at 3.02 Å and 4 Ce at 3.10 Å [cuboctahedron]", "Ga2": "2 Pd at 2.58 Å, 7 Ga (1 at 2.73, 2 at 3.02 and 4 at 3.10 Å) and 2 Ce at 3.02 Å"}, "lowest_mixture_of_other_formulas": [{"formula": "CePdGa6", "space_group": "P4/mmm", "share_of_atoms": 0.762, "formation_energy_eV_per_atom": -0.55, "structure_is_from": "the Materials Project"}, {"formula": "CePdGa3", "space_group": "Cmcm", "share_of_atoms": 0.238, "formation_energy_eV_per_atom": -0.772, "structure_is_from": "the Materials Project"}], "energy_above_that_mixture_meV_per_atom": 55}, "notes_on_the_results": {"notes": ["The relaxed crystal is itself among the listed phases, one from Alexandria.", "Only some starts reach its moments, and DFT often gives such a metal moments that the real one lacks, so this one's may not be real."]}, "run_times": {"relaxation_and_ground_state": ["The learned potential PET-MAD, first guess at the structure, which DFT may not use (7 atoms): 17 s on 4 vCPUs (AMD EPYC).", "r²SCAN single point, 11 runs: from 11 s (7 atoms, 64 k-points, spin-polarised) to 51 s (14 atoms, 128 k-points, spin-polarised, light settings) on 4 vCPUs (Intel Xeon), summing to 4.9 min.", "r²SCAN single point (14 atoms, 392 k-points, spin-polarised): 40 s on 16 vCPUs (Intel Xeon).", "r²SCAN relaxation (7 atoms, 294 k-points, 5 steps): 17 s on 4 vCPUs (Intel Xeon).", "r²SCAN relaxation, 4 runs: from 11 s (7 atoms, 640 k-points, 4 steps) to 30 s (14 atoms, 392 k-points, spin-polarised, 4 steps) on 16 vCPUs (Intel Xeon), summing to 72 s.", "r²SCAN single point with band energies (14 atoms, 392 k-points, bands at 99 k-points, spin-polarised): 58 s on 16 vCPUs (Intel Xeon).", "Together these used 67 vCPU-minutes."]}}